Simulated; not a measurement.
{"formula": "Sc2Ni", "space_group": "Fd-3m", "property": "surface energy and work function", "of": {"face": "(1 1 0)", "terminations": ["Sc3Ni2, with Ni at 1.44 Å beneath it as cut", "Ni, with 2 Sc at 0.14 Å beneath it as cut"]}, "method": {"name": "r²SCAN on a slab", "program": "dft", "known_error": "In our r²SCAN tests, work functions were 0.2 eV too low on average and up to 0.7 (37 faces of 16 crystals), and five elements' mean surface energies within 21% of measurement; compounds' are untested."}, "notes": ["The slab has no spin, so any moment that Ni would take up at the face is left out.", "The surface stress is rough: in our test on one face of a metal, it went from 0.8 to 1.9 N/m with the mesh and the thickness.", "The cut breaks 25.3 Sc–Sc (3.12 to 3.21 Å), 19.4 Sc–Ni (2.62 to 3.12 Å) and 5.8 Ni–Ni (2.89 Å) bonds per nm², for the two new faces together.", "The slab's two sides differ, so its energy and stress are their means, and any pair of numbers is in the order of the terminations.", "The slab is bare and stoichiometric. A learned potential (PET-OMat) chose its cut and starting positions, from which r²SCAN relaxed it, with its middle held. A reconstruction may have been missed, and no other thickness was tried.", "The remaining notes are on the crystal's structure and ground state.", "A real form can lie above another if it is made at high pressure or temperature. DFT can also misrank two forms, as r²SCAN puts rutile above anatase, and hcp Co above bcc."], "caution": "The crystal's structure or ground state is in some doubt; see the notes after the results.", "values": {"mean_surface_energy_J_per_m2": 1.56, "work_function_eV": [3.13, 3.27], "mean_tensile_surface_stress_averaged_over_directions_N_per_m": 0.5, "outer_atoms_move_out_from_slab_middle_A": [{"Sc": 0.05, "Ni": -0.34}, {"Ni": -0.48}]}, "structure": {"origin_choice": 2, "cell": {"a": 12.063}, "sites": [["Sc", "16c", 0, 0, 0], ["Sc", "48f", 0.4389, 0.125, 0.125], ["Ni", "32e", 0.2097, 0.2097, 0.2097]], "relaxed_in": "r²SCAN", "starting_structure": "a calculated one from the Materials Project", "slab": {"atoms": 72, "thickness_A": 12.8, "surface_cell": {"a": 8.53, "b": 12.06, "gamma": 90.0}}}, "ground_state": {"method": "r²SCAN", "program": "dft", "energy_above_hull_meV_per_atom": 16, "magnetic_order": "none"}, "notes_on_the_results": {"notes": ["Another cut of this face gives 1.63 J/m², as the mean of its two sides.", "The remaining notes are on the crystal's structure and ground state.", "The crystal lies 16 meV per atom above another structure of this formula, one built by analogy with a form of Sc₂Pt, in space group Pnma."]}, "run_times": {"this_property": ["The learned potential PET-OMat, first guess at the structure, which DFT may not use (24 atoms): 8 s on 4 vCPUs (AMD EPYC).", "The learned potential PET-OMat, screening and relaxations of candidate slabs, 4 runs: from 81 s (at most 112 atoms, 1 face) to 3.9 min (at most 112 atoms, 6 faces) on 16 vCPUs, summing to 9.5 min.", "r²SCAN relaxation in a fixed cell, 7 runs (cell with vacuum): from 66 s (48 atoms, 25 k-points, 6 steps) to 7.7 min (96 atoms, 15 k-points, 13 steps) on 16 vCPUs (AMD EPYC), summing to 29 min.", "r²SCAN single point, 12 runs: from 50 s (24 atoms, 539 k-points) to 5.1 min (96 atoms, 28 k-points, cell with vacuum) on 16 vCPUs (AMD EPYC), summing to 30 min.", "Together these used 18 vCPU-hours.", "These runs were for 7 cuts of its faces together."]}}